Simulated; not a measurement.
{"formula": "AgSn2Bi", "space_group": "R-3m", "property": "Mössbauer parameters", "of": {"nucleus": "119Sn"}, "method": {"name": "r²SCAN+rVV10", "program": "dft", "known_error": "In our tests its isomer shifts missed 27 measured ones by 0.12 mm/s on average, and its splittings were typically a quarter off, and too large for tin(II)."}, "notes": ["The parameters are for atoms at rest. Velocities are for the γ ray of 23.87 keV. The splitting has the sign of eQVzz, for the excited level's tabulated quadrupole moment Q of −132 mb (Stone, IAEA, INDC(NDS)-0833, 2021).", "The isomer shift is against CaSnO₃ or SnO₂, from the density at the nucleus by a straight line that is fitted to the measured shifts of 27 sites. How well it ranks similar crystals hasn't been tested.", "Spin–orbit coupling is left out, which can move the gradients at and beside Sn and Bi. In our tests it moved some heavy elements' by next to nothing, and Bi's in Bi₂Se₃ by over half."], "structure": {"cell": {"a": 3.31, "c": 32.812}, "sites": [["Ag", "3a", 0, 0, 0], ["Sn", "6c", 0, 0, 0.4034], ["Bi", "3b", 0, 0, 0.5]], "relaxed_in": "r²SCAN+rVV10", "starting_structure": "a calculated one from the Alexandria database"}, "values": {"sites": {"Sn": {"isomer_shift_mm_per_s": 2.66, "quadrupole_splitting_mm_per_s": 0.68, "Vzz_1e21_V_per_m2": -8.19, "asymmetry": 0, "Vzz_axis": "along c (towards a neighbouring Bi)"}}}, "ground_state": {"method": "r²SCAN+rVV10", "program": "dft", "energy_above_hull_meV_per_atom": 157, "magnetic_order": "none"}, "notes_on_the_results": {"notes": ["By Löwdin's projections, Sn's valence shell holds 1.67 s and 2.55 p electrons, of which the p orbital along the axis of Vzz holds 0.98 electrons, and the two across it 0.79 each on average. These counts move charge from anions to cations, so they compare only between sites with like neighbours, and to about 0.03 electron. In our tests an imbalance of under 0.2 electron followed the gradient poorly. In a few test crystals an s electron was worth about +3.6 mm/s of shift, and a p electron −0.4."]}, "run_times": {"this_property": ["r²SCAN+rVV10 single point with electric field gradients, 2 runs (4 atoms): 14 s (4,563 k-points) and 30 s (11,664 k-points) on 16 vCPUs (Intel Xeon).", "r²SCAN+rVV10 single point (4 atoms, 2,000 k-points): 23 s on 4 vCPUs (Intel Xeon).", "Together these used 13 vCPU-minutes."]}}